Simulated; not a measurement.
{"formula": "La3CeO6", "space_group": "R-3", "property": "refractive index and optical absorption", "method": {"name": "r²SCAN+U by independent particles, moved to HSE06's gap, without excitons, local fields, phonons or spin–orbit coupling", "program": "dft", "known_error": "We have no test on magnets, and in our tests on 54 other crystals with direct gaps over 1.2 eV, it missed the refractive index measured below the gap by 3% on average."}, "notes": ["Spin–orbit coupling, which is left out, splits a partly filled f shell, and may change the gap and this spectrum markedly.", "The onsets share the error of HSE06's gap. We have no test on such magnets, and in our tests on 44 magnetic insulators of 3d metals HSE06 missed the measured gap by 0.7 eV on average.", "The remaining notes are on the crystal's structure and ground state.", "In our tests on UO₂, CeO₂ and CeF₃, the gap in r²SCAN+U was about 1 to 3 eV too narrow (against the measured gaps in Chen and Kaltsoyannis, J. Phys. Chem. C 126, 11426, 2022; Lukens et al., Chemical Science, 2023; and Itoh et al., Journal of Luminescence, 2009).", "r²SCAN+U can choose the wrong magnetic order, or give one to a crystal that really has none."], "caution": "The crystal's structure or ground state is in some doubt; see the notes after the results.", "values": {"refractive_index_at_long_wavelengths": 1.93, "electronic_permittivity": 3.73, "refractive_index_at_589_nm": 1.97, "birefringence_at_long_wavelengths": 0.0, "birefringence_at_589_nm": 0.003, "abbe_number": null, "onset_of_direct_absorption_at_1_per_μm_eV": 3.01, "onset_above_band_gap_eV": 0.71, "onset_of_direct_absorption_at_10_per_μm_eV": 6.53, "direct_absorption_at_589_nm_per_μm": 0, "efficiency_of_an_ideal_solar_cell_0.5_μm_thick_by_direct_absorption_percent": 3.5}, "structure": {"cell": {"a": 10.258, "c": 12.032}, "sites": [["La", "18f", 0.0369, 0.2653, 0.2112], ["Ce", "3a", 0, 0, 0], ["Ce", "3b", 0, 0, 0.5], ["O", "18f", 0.0279, 0.1867, 0.8703], ["O", "18f", 0.0293, 0.2195, 0.4052]], "relaxed_in": "r²SCAN+U (U = 1 eV on Ce)", "starting_structure": "a calculated one from the Alexandria database"}, "ground_state": {"method": "r²SCAN+U", "program": "dft", "energy_above_hull_meV_per_atom": 17, "magnetic_order": "ferromagnetic", "kind_of_order_is_decided_in_this_method": false}, "notes_on_the_results": {"notes": ["Every transition is moved up by 1.48 eV, which makes the least direct gap 2.30 eV, as in HSE06. That is also its band gap.", "The transition across r²SCAN+U's least direct gap, at Γ, is forbidden or nearly so: its Kane energy 2|p|²/m is under 0.01 eV. No transition at that point up to 3.0 eV higher has a mean Kane energy of 1 eV.", "Direct absorption that is under 1 per μm, but can still matter in a thick piece, begins at the least direct gap of 2.30 eV.", "The polarisations' onsets lie close together: their spread, from where one reaches 1 per μm to where all do, is 0.02 eV.", "Up to 9 eV, the mean ε₂, smoothed by 0.1 eV, has peaks of 0.37 at 3.3 eV and 5.6 at 7.6 eV.", "The mean index rises by 0.0356 from 656 to 486 nm, for an Abbe number of 27.3, which doesn't count, since the crystal absorbs at or near those wavelengths.", "Sunlight (AM1.5G) offers 9.0 mA/cm² above the band gap of 2.30 eV, of which a film 500 nm thick on a mirror, with no reflection at its front, absorbs 1.9. With only the radiative loss of a perfect absorber with that gap, a film's efficiency would be 3.5%. That is as uncertain as the absorption near the edge.", "The shift exceeds the gap that it corrects, so the strength of the absorption near the edge is uncertain. Where that absorption is strong, the index is uncertain too, even at long wavelengths. In a magnet one shift for all transitions is crude, and those within an ion's own shell, which colour many such crystals, are missing. r²SCAN+U misplaces the f levels of La and Ce, so the transitions from or to them are unreliable.", "The remaining notes are on the crystal's structure and ground state.", "Another structure of this formula, one built by analogy in space group P1, lies 16 meV per atom below the crystal.", "The magnetic order is undecided, since the lowest states are too close to rank with confidence."]}, "run_times": {"this_property": ["HSE06 single point with band energies, 2 runs (20 atoms, 3×3×3 k-mesh, bands at 3 k-points, spin-polarised): 8.8 to 12 min each on 16 vCPUs (Intel Xeon).", "PBEsol+U single point, 2 runs (20 atoms, 2×2×2 k-mesh, spin-polarised): 25 to 60 s each on 4 vCPUs (Intel Xeon).", "PBEsol+U search for the lowest filling of the orbitals (20 atoms, 2×2×2 k-mesh, spin-polarised, light settings): 90 s on 4 vCPUs (Intel Xeon).", "r²SCAN+U single point with independent-particle optics, 2 runs (20 atoms, 128 k-points, spin-polarised): 97 s (1 k-point for the optics, 124 empty bands) and 93 min (169 empty bands, k·p interpolation between the k-points) on 16 vCPUs (Intel Xeon).", "Together these used 31 vCPU-hours."]}}